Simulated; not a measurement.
{"formula": "Y6CrGe2S14", "space_group": "P1", "property": "orbital make-up of the electronic states", "method": {"name": "r²SCAN, with Löwdin's projections of the states", "program": "our DFT code", "known_error": "In our tests on 61 crystals, our DFT code and VASP agreed within 0.05 eV on a centre and 1 point on a share nine times in ten, but another choice of orbitals often changes a share by 10 to 60% of itself, and typically moves a centre by 0.1 eV, or by 0.3 for an early metal's d and 0.7 for a metal's p."}, "notes": ["Our DFT code projects the states on free atoms' orbitals, made orthogonal by Löwdin's method, and our own script averages over energy, so counts and shares are approximate.", "A shell's centre is the mean energy of the middle 80% of its filled states, over all its element's atoms, and its marks are the means around their 10% and 90% points. Its count includes its share of the bonds, so a formally empty shell has one too.", "Energies are from the valence-band top, and states are counted down to −17 eV. A shell may have gaps between its marks, so its centre is a mean and needn't be a level. Weight in a distant band can pull a mark far out, and the centre too.", "The shares of the highest filled and the lowest empty state are means over any states that are degenerate with them. Those within 0.3 eV can differ, since a flatter band nearby can outweigh that state.", "The rest of the states lies in shells that aren't named, such as most elements' outer s, or in no orbital, as between the atoms. Most metals' empty p shells aren't projected on, so their neighbours' counts and shares take in part of that weight.", "The d shell of Y is wide enough to take in part of the neighbours' states, so its weight in the filled states can be too high.", "The remaining notes are on the crystal's structure and ground state.", "r²SCAN can choose the wrong magnetic order, or give one to a crystal that really has none."], "caution": "The crystal's structure or ground state is in some doubt; see the notes after the results.", "values": {"filled_shells": {"Y 4d": {"electrons_per_atom": 1.7, "centre_eV": null, "lower_mark_eV": null, "upper_mark_eV": -2.7}, "Cr 3d": {"electrons_per_atom": 4.8, "centre_eV": -2.43, "lower_mark_eV": -5.2, "upper_mark_eV": -0.6}, "Ge 4s": {"electrons_per_atom": 1.2, "centre_eV": -11.83, "lower_mark_eV": -16.0, "upper_mark_eV": -7.9}, "Ge 4p": {"electrons_per_atom": 2.2, "centre_eV": null, "lower_mark_eV": null, "upper_mark_eV": -4.2}, "S 3p": {"electrons_per_atom": 4.7, "centre_eV": -4.06, "lower_mark_eV": -6.2, "upper_mark_eV": -2.5}}, "shares_within_0.3_eV_of_the_valence_band_top_percent": {"Cr 3d": 55, "S 3p": 28, "Y 4d": 11, "the rest": 6}, "shares_within_0.3_eV_of_the_conduction_band_bottom_percent": {"Y 4d": 28, "S 3p": 25, "Cr 3d": 25, "Ge 4s": 11, "Ge 4p": 1, "the rest": 10}, "shares_of_the_highest_filled_state_percent": {"Cr 3d": 53, "S 3p": 30, "Y 4d": 11, "Ge 4s": 1, "the rest": 6}, "shares_of_the_lowest_empty_state_percent": {"Cr 3d": 38, "Y 4d": 27, "S 3p": 21, "Ge 4s": 4, "Ge 4p": 1, "the rest": 9}}, "structure": {"cell": {"a": 5.9, "b": 9.682, "c": 9.78, "alpha": 60.57, "beta": 89.5, "gamma": 89.98}, "sites": [["Y", "1a", 0, 0, 0], ["Y", "1a", 0.0004, 0.9202, 0.5783], ["Y", "1a", 0.0026, 0.4939, 0.0763], ["Y", "1a", 0.5039, 0.362, 0.8505], ["Y", "1a", 0.5087, 0.2763, 0.4364], ["Y", "1a", 0.5094, 0.779, 0.3577], ["Cr", "1a", 0.3128, 0.1412, 0.2108], ["Ge", "1a", 0.4225, 0.8067, 0.8828], ["Ge", "1a", 0.9317, 0.47, 0.5489], ["S", "1a", 0.0657, 0.2926, 0.9568], ["S", "1a", 0.0815, 0.2363, 0.3593], ["S", "1a", 0.0822, 0.8984, 0.3154], ["S", "1a", 0.2633, 0.7144, 0.1184], ["S", "1a", 0.2648, 0.0436, 0.7412], ["S", "1a", 0.265, 0.6601, 0.7917], ["S", "1a", 0.3034, 0.4736, 0.5462], ["S", "1a", 0.5479, 0.3837, 0.118], ["S", "1a", 0.5502, 0.0424, 0.0682], ["S", "1a", 0.5648, 0.983, 0.476], ["S", "1a", 0.7718, 0.233, 0.6918], ["S", "1a", 0.7723, 0.6196, 0.6365], ["S", "1a", 0.7761, 0.5615, 0.3134], ["S", "1a", 0.795, 0.8029, 0.8873]], "relaxed_in": "r²SCAN", "starting_structure": "a calculated one from the Alexandria database"}, "ground_state": {"method": "r²SCAN", "program": "our DFT code", "energy_above_hull_meV_per_atom": 16, "magnetic_order": "antiferromagnetic"}, "notes_on_the_results": {"notes": ["Part of Y 4d lies far down, among the s bands, which pull its lower mark down to −13.5 eV, and can pull its centre too, which comes out at −5.22 eV, so neither is given as a value.", "Part of Ge 4p lies far down, among the s bands, which pull its lower mark down to −14.4 eV, and can pull its centre too, which comes out at −8.35 eV, so neither is given as a value.", "The remaining notes are on the crystal's structure and ground state.", "The crystal's relaxation began in space group P3 with 23 atoms in the primitive cell, and didn't keep that symmetry.", "Without a U, the gap in r²SCAN of a compound with moments on an open d shell can be several times too narrow."]}, "run_times": {"this_property": ["Our DFT code, r²SCAN single point with density of states (46 atoms, 36 k-points, 252-point k-mesh for the density of states, spin-polarised): 12 min on 16 vCPUs (AMD EPYC)."]}}